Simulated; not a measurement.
{"formula": "CaMg14ZnO16", "space_group": "Pmmm", "property": "electric field gradients and quadrupole couplings", "method": {"name": "r²SCAN", "program": "dft", "known_error": "In our tests on 74 crystals, 83 quadrupole couplings of various elements lay typically 10% from the measured ones, and within 25% four times in five, though small ones can be far off."}, "notes": ["The gradients are for atoms at rest. Vzz is the tensor's principal value of largest size. A coupling is the size of eQVzz/h, for the isotope's tabulated quadrupole moment Q (Stone, IAEA, INDC(NDS)-0833, 2021). A site's number counts its element's sites in the structure's order.", "The remaining notes are on the crystal's structure and ground state.", "The gap in r²SCAN is typically 20 to 30% too narrow, by our tests."], "caution": "Some of these results are doubtful; see the notes after them.", "structure": {"cell": {"a": 4.277, "b": 8.479, "c": 8.517}, "sites": [["Ca", "1a", 0, 0, 0], ["Mg", "1c", 0, 0, 0.5], ["Mg", "1g", 0, 0.5, 0.5], ["Mg", "2o", 0.5, 0.2564, 0], ["Mg", "2p", 0.5, 0.2509, 0.5], ["Mg", "2s", 0.5, 0, 0.2558], ["Mg", "2t", 0.5, 0.5, 0.2508], ["Mg", "4u", 0, 0.2537, 0.2539], ["Zn", "1e", 0, 0.5, 0], ["O", "1b", 0.5, 0, 0], ["O", "1d", 0.5, 0, 0.5], ["O", "1f", 0.5, 0.5, 0], ["O", "1h", 0.5, 0.5, 0.5], ["O", "2m", 0, 0.2627, 0], ["O", "2n", 0, 0.2518, 0.5], ["O", "2q", 0, 0, 0.2635], ["O", "2r", 0, 0.5, 0.2574], ["O", "4v", 0.5, 0.2503, 0.2496]], "relaxed_in": "r²SCAN", "starting_structure": "a calculated one from the Alexandria database"}, "values": {"sites": {"Ca": {"Vzz_1e21_V_per_m2": -4.13, "asymmetry": 0.07, "isotope": "43Ca", "quadrupole_coupling_size_MHz": 4.07, "highest_NQR_line_MHz": 0.872}, "Mg1": {"Vzz_1e21_V_per_m2": -1.8, "asymmetry": 0.03, "isotope": "25Mg", "quadrupole_coupling_size_MHz": 8.68, "highest_NQR_line_MHz": 2.6}, "Mg2": {"Vzz_1e21_V_per_m2": -0.62, "asymmetry": 0.96, "isotope": "25Mg", "quadrupole_coupling_size_MHz": 2.98, "highest_NQR_line_MHz": 0.794}, "Mg3": {"Vzz_1e21_V_per_m2": 0.28, "asymmetry": 0.5, "isotope": "25Mg", "quadrupole_coupling_size_MHz": 1.34, "highest_NQR_line_MHz": 0.386}, "Mg4": {"Vzz_1e21_V_per_m2": -0.22, "asymmetry": 0.12, "isotope": "25Mg", "quadrupole_coupling_size_MHz": 1.07, "highest_NQR_line_MHz": 0.321}, "Mg5": {"Vzz_1e21_V_per_m2": 0.161, "asymmetry": 0.15, "isotope": "25Mg", "quadrupole_coupling_size_MHz": 0.776, "highest_NQR_line_MHz": 0.232}, "Mg6": {"Vzz_1e21_V_per_m2": -0.181, "asymmetry": 0.94, "isotope": "25Mg", "quadrupole_coupling_size_MHz": 0.872, "highest_NQR_line_MHz": 0.233}, "Mg7": {"Vzz_1e21_V_per_m2": -0.26, "asymmetry": 0.39, "isotope": "25Mg", "quadrupole_coupling_size_MHz": 1.27, "highest_NQR_line_MHz": 0.369}, "Zn": {"Vzz_1e21_V_per_m2": -5.77, "asymmetry": 0.36, "Vzz_axis": "along b (towards a neighbouring O)", "isotope": "67Zn", "quadrupole_coupling_size_MHz": 17.0, "highest_NQR_line_MHz": 4.98}, "O1": {"Vzz_1e21_V_per_m2": -5.96, "asymmetry": 0.0, "isotope": "17O", "quadrupole_coupling_size_MHz": 3.69, "highest_NQR_line_MHz": 1.11}, "O2": {"Vzz_1e21_V_per_m2": 0.67, "asymmetry": 0.17, "isotope": "17O", "quadrupole_coupling_size_MHz": 0.415, "highest_NQR_line_MHz": 0.124}, "O3": {"Vzz_1e21_V_per_m2": 2.7, "asymmetry": 0.44, "isotope": "17O", "quadrupole_coupling_size_MHz": 1.67, "highest_NQR_line_MHz": 0.484}, "O4": {"Vzz_1e21_V_per_m2": -0.24, "asymmetry": 0.61, "isotope": "17O", "quadrupole_coupling_size_MHz": 0.151, "highest_NQR_line_MHz": 0.043}, "O5": {"Vzz_1e21_V_per_m2": -0.28, "asymmetry": 0.61, "isotope": "17O", "quadrupole_coupling_size_MHz": 0.172, "highest_NQR_line_MHz": 0.049}, "O6": {"Vzz_1e21_V_per_m2": 0.61, "asymmetry": 0.59, "isotope": "17O", "quadrupole_coupling_size_MHz": 0.38, "highest_NQR_line_MHz": 0.108}, "O7": {"Vzz_1e21_V_per_m2": -2.63, "asymmetry": 0.13, "isotope": "17O", "quadrupole_coupling_size_MHz": 1.63, "highest_NQR_line_MHz": 0.487}, "O8": {"Vzz_1e21_V_per_m2": 0.79, "asymmetry": 0.76, "isotope": "17O", "quadrupole_coupling_size_MHz": 0.486, "highest_NQR_line_MHz": 0.134}, "O9": {"Vzz_1e21_V_per_m2": -0.124, "asymmetry": 0.84, "isotope": "17O", "quadrupole_coupling_size_MHz": 0.077, "highest_NQR_line_MHz": 0.021}}}, "ground_state": {"method": "r²SCAN", "program": "dft", "energy_above_hull_meV_per_atom": 42, "magnetic_order": "none"}, "notes_on_the_results": {"notes": ["Where the asymmetry is near 1, Vzz's sign and axis say little."]}, "run_times": {"this_property": ["r²SCAN single point with electric field gradients (32 atoms, 108 k-points): 22 s on 16 vCPUs (Intel Xeon)."]}}